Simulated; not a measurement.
{"formula": "Ti3AlC2", "space_group": "P6_3/mmc", "property": "the phonon spectrum, its stability, and the vibrational entropy and zero-point energy", "method": {"name": "harmonic phonons, starting from the crystal as relaxed in r²SCAN", "program": "dft", "settings": {"functional": "PBEsol"}, "run_in": "PBEsol", "as_run": ["The crystal was first relaxed again in that method, from 12.67 to 12.43 Å³ per atom."], "by_quantity": ["standard entropy: PBEsol, harmonic, at 298 K, on the crystal relaxed again in that", "heat capacity: PBEsol, harmonic, at constant volume, at 298 K, on the crystal relaxed again in that", "highest phonon at Γ without LO–TO splitting: PBEsol, harmonic, on the crystal relaxed again in that"], "in_general": "Force constants come from frozen waves, after relaxing the crystal again if the functional is another, and the LO–TO splitting from Born charges. Anharmonicity is left out, so a structure that heat keeps stable can have imaginary modes. Soft modes depend strongly on the cell, and therefore on the functional. Nine in ten simple crystals' entropies lie within 6% of measured ones (76 tests; CRC Handbook; Robie and Hemingway, 1995). The DFT code gives the forces and Born charges. Our own scripts find the force constants and frequencies at the calculated wavevectors. phonopy interpolates between them, and the scripts sum over its modes."}, "notes": ["Dispersion: every mode's frequency in cm⁻¹ along three lines from Γ, in the reciprocal axes of the conventional cell, up to the wave that doubles the primitive cell. A point with * is interpolated."], "structure": {"cell": {"a": 3.069, "c": 18.631}, "sites": [["Ti", "2a", 0, 0, 0], ["Ti", "4f", "1/3", "2/3", 0.1271], ["Al", "2b", 0, 0, 0.25], ["C", "4f", "1/3", "2/3", 0.5694]], "relaxed_in": "r²SCAN", "starting_structure": "a calculated one from the Materials Project"}, "values": {"has_no_imaginary_phonon_by_PBEsol": true, "lowest_optical_phonon_at_Γ_(negative_if_imaginary)_by_PBEsol_in_cm⁻¹": 76, "highest_phonon_at_Γ_without_the_LO_shift_by_PBEsol_in_cm⁻¹": 673, "lowest_phonon_among_the_waves_that_double_the_cell_(negative_if_imaginary)_by_PBEsol_in_cm⁻¹": 47, "most_imaginary_phonon_(negative_or_0_if_there_is_none)_by_PBEsol_in_cm⁻¹": 0, "top_of_the_phonon_spectrum_by_PBEsol_in_cm⁻¹": 708, "mean_phonon_frequency_by_PBEsol_in_cm⁻¹": 390, "ratio_of_the_lowest_phonon_gap's_upper_edge_to_its_lower_(1_if_there_is_no_gap)_by_PBEsol": 1.35, "zero-point_energy_by_PBEsol_in_meV_per_atom": 72.5, "vibrational_entropy_at_298_K_by_PBEsol_in_J/(K·mol_of_atoms)": 15.9, "harmonic_heat_capacity_at_298_K_by_PBEsol_in_J/(K·mol_of_atoms)": 18.4}, "notes_on_the_results": {"notes": ["Harmonic phonons with PBEsol, by frozen waves at 8 distinct wavevectors, interpolated by phonopy from a superlattice that is at least 12 Å across. The crystal was first relaxed again in that method, from 12.67 to 12.43 Å³ per atom. The electrons are smeared by 0.15 eV, which weakens any anomaly that comes from the Fermi surface.", "Structure in PBEsol: {\"group\": \"P6_3/mmc\", \"cell\": {\"a\": 3.05, \"c\": 18.504}, \"sites\": [[\"Ti\", \"2a\", 0, 0, 0], [\"Ti\", \"4f\", \"1/3\", \"2/3\", 0.1269], [\"Al\", \"2b\", 0, 0, 0.25], [\"C\", \"4f\", \"1/3\", \"2/3\", 0.5692]]} Neighbours: Ti1 has 6 C at 2.18 Å and 12 Ti (6 at 2.93 and 6 at 3.05 Å) [TiC₆ octahedron]. Ti2 has 3 C at 2.06 Å, 3 Al at 2.88 Å and 9 Ti (3 at 2.93 and 6 at 3.05 Å). Al has 6 Ti at 2.88 Å and 6 Al at 3.05 Å [anticuboctahedron]. C has 6 Ti (3 at 2.06 and 3 at 2.18 Å) [CTi₆ octahedron, angles 88 to 96°].", "Stability: no mode is imaginary at the wavevectors that were calculated, and the interpolation finds none between them, though it can miss a weak instability to a uniform strain.", "At Γ the optical modes are at 76 (×2), 116, 128 (×2), 167 (×2), 188 (×2), 199, 203 (×2), 274, 288, 289 (×2), 290 (×2), 341, 403, 416, 560, 569, 639 (×2), 640 (×2), 642 (×2), 643 (×2), 669 and 673 cm⁻¹. The whole spectrum's top is 708 cm⁻¹.", "On the zone's boundary, where a wave doubles the cell, the lowest mode at each point is 47 cm⁻¹ at A, 148 cm⁻¹ at M and 148 cm⁻¹ at L. The softest has 76% of its kinetic energy on Ti, 13% on C and 11% on Al, and moves the atoms mostly perpendicular to c.", "Branches, with each element's share of their kinetic energy: 24 from 0 to 416 cm⁻¹ (72% Ti, 25% Al); 12 from 560 to 708 cm⁻¹ (93% C). The gap between them is 144 cm⁻¹ wide, and the frequency of its upper edge is 1.35 times that of its lower edge.", "The mean frequency is 390 cm⁻¹. By element it is 301 for Ti, 218 for Al and 609 for C. At 298 K the root-mean-square displacement along one axis, averaged over all directions, is 0.052 Å for Ti, 0.087 Å for Al and 0.060 Å for C.", "The zero-point energy is 72.5 meV per atom, and the vibrational free energy, with it, is 53 meV per atom at 298 K, −22 at 600 K and −176 at 1000 K. At 298 K the entropy is 15.9 and the heat capacity at constant volume 18.4 J/(K·mol of atoms), which is 74% of 3R. These leave out anharmonicity, thermal expansion and the electrons' part.", "Along (ζ, 0, 0), ζ = 0: 0 (×3), 76 (×2), 116, 128 (×2), 167 (×2), 188 (×2), 199, 203 (×2), 274, 288, 289 (×2), 290 (×2), 341, 403, 416, 560, 569, 639 (×2), 640 (×2), 642 (×2), 643 (×2), 669, 673; ζ = 1/4: 143, 147, 150, 168, 181, 183, 197, 206, 222, 228, 234, 236, 247, 272, 281, 286, 292, 299, 300, 320, 341, 357, 389, 394, 577, 577, 627, 628, 628, 628, 644, 645, 645, 645, 671, 672; ζ = 1/2: 148, 149, 197, 200, 249, 263, 263, 267, 268, 271, 272, 278, 280, 294, 295, 304, 308, 313, 320, 336, 357, 358, 397, 401, 582, 585, 592, 593, 625, 626, 641, 641, 668, 669, 707, 708.", "Along (ζ, ζ, 0), ζ = 0: as above; ζ = 1/3*: 181 (×2), 213 (×2), 255, 266, 272, 281 (×2), 283 (×2), 303, 305, 306 (×2), 307 (×2), 329, 354, 358 (×2), 359, 359 (×2), 585 (×2), 586 (×2), 651, 652, 662 (×2), 663 (×2), 681, 683; ζ = 1/2: 148, 149, 197, 200, 249, 263, 263, 267, 268, 271, 272, 278, 280, 294, 295, 304, 308, 313, 320, 336, 357, 358, 397, 401, 582, 585, 592, 593, 625, 626, 641, 641, 668, 669, 707, 708.", "Along (0, 0, ζ), ζ = 0: as above; ζ = 1/4*: 24 (×2), 38, 67 (×2), 103, 135 (×2), 161 (×2), 192 (×2), 202 (×2), 210, 257, 289 (×2), 290 (×2), 304, 335, 405, 414, 561, 567, 639 (×2), 640 (×2), 642 (×2), 643 (×2), 670, 672; ζ = 1/2: 47 (×4), 73 (×2), 148 (×4), 198 (×4), 233 (×2), 290 (×4), 322 (×2), 410 (×2), 564 (×2), 639 (×4), 643 (×4), 671 (×2)."]}, "run_times": {"this_calculation": ["PBEsol single point, 3 runs (12 atoms): from 3 s (128 k-points) to 11 s (1,024 k-points) on 4 vCPUs (AMD EPYC), summing to 21 s.", "PBEsol single point, 47 runs: from 20 s (12 atoms, 1,024 k-points) to 5.2 min (48 atoms, 256 k-points) on 16 vCPUs, summing to 79 min.", "PBEsol relaxation (12 atoms, 288 k-points, 6 steps): 9 s on 4 vCPUs (AMD EPYC).", "phonopy, phonon spectrum and thermal properties from given force constants (12 atoms): 2 s on 4 vCPUs (Intel Xeon).", "phonopy, phonon dispersion from given force constants (12 atoms): 2 s on 4 vCPUs (Intel Xeon).", "Together these used 21 vCPU-hours."]}}